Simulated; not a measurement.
{"formula": "YAlO2S", "space_group": "P4mm", "property": "elastic stiffness", "method": {"name": "r²SCAN, from the stresses under strains of about 1% with the atoms relaxed, at 0 K", "program": "dft", "known_error": "In our tests of r²SCAN on semiconductors and insulators without moments, the bulk modulus was typically 6% from the measured one (167 crystals), and the shear modulus 4%, mostly too high (57)."}, "notes": ["The constants are the independent ones, in Voigt's notation, with x along a and y in the plane of a and b.", "The first three moduli are a polycrystal's, as Hill's means of Reuss's and Voigt's bounds, and they give the sound speeds and the Debye temperature. The hydrostatic bulk modulus is a single crystal's, in the limit of zero pressure. The minimum conductivity is Cahill's estimate of what vibrations alone would carry in the same solid fully disordered, at high temperature, and isn't the crystal's.", "An elastically stable crystal can still have unstable vibrations.", "The remaining notes are on the crystal's structure and ground state.", "The gap in r²SCAN is typically 20 to 30% too narrow, by our tests."], "values": {"bulk_modulus_GPa": 129, "shear_modulus_GPa": 73.0, "young_modulus_GPa": 184, "poisson_ratio": 0.26, "elastically_stable": true, "elastic_constants_GPa": {"C11": 254, "C12": 113, "C13": 64.9, "C33": 189, "C44": 52.0, "C66": 132}, "density_g_per_cm3": 4.1, "hydrostatic_bulk_modulus_GPa": 126, "bulk_modulus_bounds_GPa": [126, 131], "shear_modulus_bounds_GPa": [68.4, 77.6], "universal_anisotropy_index": 0.72, "bulk_over_shear_modulus": 1.76, "young_moduli_along_x_y_z_GPa": [197, 197, 166], "linear_compressibilities_along_x_y_z_per_TPa": [2.04, 2.04, 3.89], "longitudinal_sound_speed_km_per_s": 7.42, "transverse_sound_speed_km_per_s": 4.22, "mean_sound_speed_km_per_s": 4.69, "debye_temperature_K": 572, "minimum_lattice_thermal_conductivity_W_per_m_K": 1.5}, "structure": {"cell": {"a": 3.649, "c": 5.477}, "sites": [["Y", "1a", 0, 0, 0], ["Al", "1b", 0.5, 0.5, 0.3422], ["O", "2c", 0.5, 0, 0.2469], ["S", "1b", 0.5, 0.5, 0.7593]], "relaxed_in": "r²SCAN", "starting_structure": "a calculated one from the Open Quantum Materials Database"}, "ground_state": {"method": "r²SCAN", "program": "dft", "energy_above_hull_meV_per_atom": 72, "magnetic_order": "none"}, "run_times": {"this_property": ["r²SCAN relaxation in a fixed cell for the elastic constants, 4 runs (5 atoms, 256 k-points): from 19 s (5 steps) to 23 s (4 steps) on 4 vCPUs (Intel Xeon), summing to 83 s."]}}